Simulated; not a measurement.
{"property": "XPS core-level shifts at a defect", "host": "germanium", "formula": "Ge", "space_group": "Fd-3m", "defect": "Bi on a site of Ge next to an interstitial H", "symbol": "Bi_Ge–H_i(0)", "charge": 0, "series": ["Core-level shifts of Bi in germanium", "Core-level shifts of the host's atoms around a guest on a site of Ge next to an interstitial H in germanium"], "method": "Every value is calculated by DFT, and not measured, in the plane-wave PAW program VASP 6.6.1. The cell has 216 sites, on the measured lattice (at 298 K, doi:10.1107/S0021889875010965), with one mean-value k-point, a cutoff of 410 eV, a finer grid for the density than usual and the PAW files Bi_d, Ge_GW and H. The Ge that gets a hole has Ge_d_GW instead, whose d shell is in the valence, both with the hole and without, but not in the relaxation or the table of atoms. The start is the lowest state of this charge in an earlier search of many sites, shapes and spins, in r²SCAN and HSE06. Its relaxation is in the meta-GGA r²SCAN, as a closed shell. That state's bonds, charges and core levels are used to choose at most three atoms, within 5.5 Å of the defect. On that structure, r²SCAN, the screened hybrid HSE06 and the GGA PBEsol give each one's binding energy as the difference of two total energies (ΔSCF), without and with a whole core hole. Its electron leaves the cell, the valence electrons relax, and the atoms and the other core electrons are held. The hole has no spin, and there is no spin–orbit coupling. Such an energy holds a constant of the PAW file, so only its shift is given, from a reference in the same supercell. Our own code aligns each cell with the perfect one by its far atoms' core levels, and takes out the potential of a charged defect's images, as Kumagai and Oba's point charges (Phys. Rev. B 89, 195205) in the crystal's calculated static permittivity. Bader charges are from critic2, with the smooth valence density summed in the whole density's basins, so they can differ from all-electron ones. The warm-ups start from neutral atoms' density, which in a charged cell draws a harmless warning from VASP's mixer (BRMIX).", "definitions": "A positive shift is to a higher binding energy. It's that between two peaks of one sample, with one Fermi level, in the limit of few defects. A defect that moves the Fermi level also moves all the peaks together, which isn't counted. A charged defect's own potential is counted, with no screening by free carriers or by a nearby defect of the other sign. The initial-state part is from the Kohn–Sham core level in the ground state, and the screening part is the rest, which is negative where the electrons screen the hole better than at the reference. The final state is the one that an SCF with a closed shell reached, and there are no satellites, widths or intensities. Few atoms lie beside a dilute defect, so a shift doesn't show that its peak could be seen. A small v is a vacancy.", "lab_check": "This method missed its lab check, whose mark was a mean miss of 25%. On 36 shifts of a host's atom with one or two known bonds changed, r²SCAN's mean miss was 0.63 eV, or 56% of the measured shifts' mean size (59% in HSE06 and 52% in PBEsol). Of the 34 that were measured at 0.3 eV or more, it gave 33 the right sign and 1 almost no shift, but it gave the smaller shift of Si–H in silicon the wrong sign. All are lines of O, C, Si, Ge or As, so no metal's line was checked, and none was measured at a lone defect in a bulk crystal. They are of the same bond at a surface, at an interface or in a film, where its strain, screening and charge differ. Our shift was too large in 13 of the 14 where our defect was charged (mostly O–H), and too small in 15 of the 22 where it was neutral. On 6 shifts between two forms of a guest, mostly in heavily doped or implanted samples, r²SCAN's mean miss was 2.55 eV (89%), with every sign right. Most of that miss is from two shifts in SiO₂ between forms of opposite charge, which it made about 2.5 times too large.", "known_error": "In our tests in r²SCAN, a cell about twice as large moved 35 shifts at 16 charged defects by a mean 0.02 eV (1.5% of their mean size) and at most 0.08, and 12 shifts at 6 neutral ones by a mean 0.04 eV (6%) and at most 0.15, at a deep defect in silicon. A cutoff of 600 eV with harder PAW files for the light elements moved 20 shifts by a mean 0.01 eV (0.7%). Like atoms' core levels in the perfect cells differ by up to 0.04 eV, and mostly by under 0.01, so a shift of under 0.1 eV means little. Searching 61 defects again, with three times the random moves, found a lower state at 7 of their 183 stable charges (4%).", "notes": ["H has no core level.", "With one k-point, atoms that should be alike beside a deep defect in silicon can differ in their places and shifts, and the most shifted of them is the one given. This host's narrow gap probably gives it the same error.", "Bi's PAW file holds its 5s and 5p shells frozen. It wasn't tested, but in our tests on gas molecules such files made W's and Pt's 4f shifts 31 and 4% larger than all-electron ΔSCF's in PySCF."], "lines": [{"line": "Bi 4f", "atom": "Bi2", "which": "the defect's own Bi", "neighbours_in_r²SCAN": "4 Ge at 2.69 to 3.02 Å", "Bader_charge_in_r²SCAN_e": 0.12, "against": "the line of Bi_Ge(+1) in the same crystal", "shift_eV": {"r²SCAN": -0.67, "HSE06": -0.66, "PBEsol": -0.6}, "agreement_between_methods": "The three methods agree on the sign. They span 0.07 eV, or 11% of their mean size.", "parts_in_r²SCAN_eV": {"initial_state": -0.67, "screening": 0.0}, "alignment_and_images_included_in_r²SCAN_eV": -0.15, "reference_sites_in_r²SCAN": [{"neighbours": "4 Ge at 2.68 to 2.69 Å", "Bader_charge_e": 0.04}]}, {"line": "Ge 2p", "atom": "Ge3", "which": "the Ge whose bonds the defect changes most, or one of several such, which is on or near a site of its own, 1.6 Å from the nearest part of the defect", "neighbours_in_r²SCAN": "1 H at 1.59 Å, 3 Ge at 2.42 Å and 1 Bi at 3.02 Å", "Bader_charge_in_r²SCAN_e": 0.24, "against": "the line of Ge in the perfect crystal", "shift_eV": {"r²SCAN": -0.18, "HSE06": -0.19, "PBEsol": -0.18}, "agreement_between_methods": "The three methods agree on the sign. They span 0.01 eV, or 5% of their mean size.", "parts_in_r²SCAN_eV": {"initial_state": -0.22, "screening": 0.04}, "alignment_and_images_included_in_r²SCAN_eV": 0.05, "reference_sites_in_r²SCAN": [{"neighbours": "4 Ge at 2.45 Å", "Bader_charge_e": 0.0}]}], "structure_in_r²SCAN": {"shape": "One H lies between the sites, with 1 Ge at 1.59 Å. One Bi lies 0.30 Å from a 4-fold site of Ge, with 4 Ge at 2.69 to 3.02 Å. Those two atoms are 4.61 Å apart.", "largest_force_eV_per_Å": 0.03, "triplet_above_the_closed_shell_at_this_structure_and_k_point_eV": 0.71, "references": {"Bi_Ge(+1)": "One Bi lies on a 4-fold site of Ge, with 4 Ge at 2.68 to 2.69 Å."}, "primitive_cell_Å": ["0.0000 2.8289 -2.8289", "-2.8285 -2.8288 0.0000", "0.0000 2.8289 2.8289"], "supercell_matrix": [[3, 6, 3], [3, 0, 3], [3, 0, -3]], "nearest_image_Å": 17}, "run_times": ["r²SCAN relaxation in VASP, with core levels and a triplet's single point, 2 runs (216 to 217 atoms): 1,360 to 1,741 s each on 16 vCPUs (AMD EPYC).", "r²SCAN relaxation of the perfect cell in VASP, with core levels (216 atoms): 403 s on 16 vCPUs (AMD EPYC).", "r²SCAN single point in VASP, and its Bader charges in critic2, 3 runs (216 to 217 atoms): 653 to 1,126 s each on 16 vCPUs (AMD EPYC).", "r²SCAN single points without a core hole and with each, in VASP, from a semilocal warm-up, 4 runs (216 to 217 atoms): 648 to 1,184 s each on 16 vCPUs (AMD EPYC, Intel Xeon).", "HSE06 single point without a core hole, in VASP, from a semilocal warm-up, 5 runs (216 to 217 atoms): 1,335 to 2,812 s each on 16 vCPUs (AMD EPYC, Intel Xeon).", "HSE06 single point with a core hole, in VASP, from a semilocal warm-up, 4 runs (216 to 217 atoms): 1,995 to 2,646 s each on 16 vCPUs (AMD EPYC, Intel Xeon).", "PBEsol single points without a core hole and with each, in VASP, from a semilocal warm-up, 4 runs (216 to 217 atoms): 379 to 549 s each on 16 vCPUs (AMD EPYC, Intel Xeon).", "PBEsol single point without a core hole, in VASP, from a semilocal warm-up (216 atoms): 180 s on 16 vCPUs (AMD EPYC)."]}